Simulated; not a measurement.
{"series": "Adatoms on W(110) under 1.5% of biaxial tension", "what_changes": "the adatom", "about": "These values are gathered from the members' own records, and the series may have further members that aren't given here. A pair of members is compared in the methods that have both. The methods disagree on it if two put it in opposite orders, each by more than any stated margin, and it's otherwise too close to tell if one is within that margin. Signs are counted likewise. A percentage is null where the mean size is within the margin. Agreement between methods doesn't show that they're right.", "quantities": [{"quantity": "barrier for hopping, in the easiest direction, in eV", "methods_and_checks": ["Plane-wave PAW in the DFT code. Sites and paths were searched on a learned potential that was corrected to each member's first method, and were converged in every semilocal one, while any hybrid's values are single points. A barrier for hopping is the highest saddle on the lowest route that was found from the adatom's lowest site to a copy of it, less that site's energy. On flat faces, mostly of metals, r²SCAN+rVV10's barriers have a median error of 26% against 87 measurements, which misses our mark of 20%. No strained, capped, alloyed or partly covered metal was among them."], "members": [{"member": "Al", "r²SCAN+rVV10": 0.61, "PBEsol": 0.567, "RPBE": 0.537}, {"member": "Ti", "r²SCAN+rVV10": 0.511, "PBEsol": 0.491, "RPBE": 0.485}, {"member": "Mn", "r²SCAN+rVV10": 0.352, "PBEsol": 0.413, "RPBE": 0.338}, {"member": "Ni", "r²SCAN+rVV10": 0.486, "PBEsol": 0.501, "RPBE": 0.431}, {"member": "Cu", "r²SCAN+rVV10": 0.338, "PBEsol": 0.341, "RPBE": 0.267}, {"member": "Mo", "r²SCAN+rVV10": 0.832, "PBEsol": 0.833, "RPBE": 0.794}, {"member": "Ru", "r²SCAN+rVV10": 0.865, "PBEsol": 0.866, "RPBE": 0.802}, {"member": "Ag", "r²SCAN+rVV10": 0.221, "PBEsol": 0.227, "RPBE": 0.163}, {"member": "Ta", "r²SCAN+rVV10": 0.768, "PBEsol": 0.779, "RPBE": 0.742}, {"member": "W", "r²SCAN+rVV10": 0.988, "PBEsol": 0.982, "RPBE": 0.94}, {"member": "Ir", "r²SCAN+rVV10": 0.893, "PBEsol": 0.892, "RPBE": 0.802}, {"member": "Pt", "r²SCAN+rVV10": 0.618, "PBEsol": 0.62, "RPBE": 0.525}, {"member": "Au", "r²SCAN+rVV10": 0.262, "PBEsol": 0.264, "RPBE": 0.189}], "agreement": {"margin": 0.02, "all methods": {"on_each_member's_sign": {"agree": 13, "disagree": 0}, "on_each_pair's_order": {"agree": 72, "disagree": 0, "too_close_to_tell": 6}}, "PBEsol against r²SCAN+rVV10": {"on_each_member's_sign": {"agree": 13, "disagree": 0}, "on_each_pair's_order": {"agree": 75, "disagree": 0, "too_close_to_tell": 3}, "mean_difference": 0.00246, "mean_absolute_difference_as_percent_of_the_mean_size": 2.2, "mean_absolute_difference_in_changes_between_members_as_percent_of_their_mean_size": 7.5}, "RPBE against r²SCAN+rVV10": {"on_each_member's_sign": {"agree": 13, "disagree": 0}, "on_each_pair's_order": {"agree": 73, "disagree": 0, "too_close_to_tell": 5}, "mean_difference": -0.0561, "mean_absolute_difference_as_percent_of_the_mean_size": 9.4, "mean_absolute_difference_in_changes_between_members_as_percent_of_their_mean_size": 9.6}}}, {"quantity": "adsorption energy, in eV", "methods_and_checks": ["Plane-wave PAW in the DFT code. Sites and paths were searched on a learned potential that was corrected to each member's first method, and were converged in every semilocal one, while any hybrid's values are single points. An adsorption energy is from the clean slab and the free atom, and is negative where the atom binds. Against 26 measured adsorption energies of metal atoms, nearly all on metals, r²SCAN+rVV10's median error is 26% (0.53 eV; always guessing the measured median gives 15%), and it binds too strongly in 21. That misses our mark of 10%."], "members": [{"member": "Al", "r²SCAN+rVV10": -4.457, "PBEsol": -4.402, "RPBE": -3.739}, {"member": "Ti", "r²SCAN+rVV10": -5.26, "PBEsol": -5.982, "RPBE": -5.051}, {"member": "Mn", "r²SCAN+rVV10": -3.596, "PBEsol": -4.008, "RPBE": -3.136}, {"member": "Ni", "r²SCAN+rVV10": -4.785, "PBEsol": -5.485, "RPBE": -4.369}, {"member": "Cu", "r²SCAN+rVV10": -3.974, "PBEsol": -3.932, "RPBE": -3.122}, {"member": "Mo", "r²SCAN+rVV10": -5.402, "PBEsol": -6.393, "RPBE": -5.214}, {"member": "Ru", "r²SCAN+rVV10": -6.736, "PBEsol": -7.682, "RPBE": -6.26}, {"member": "Ag", "r²SCAN+rVV10": -3.199, "PBEsol": -3.152, "RPBE": -2.347}, {"member": "Ta", "r²SCAN+rVV10": -7.557, "PBEsol": -8.13, "RPBE": -6.863}, {"member": "W", "r²SCAN+rVV10": -7.074, "PBEsol": -7.83, "RPBE": -6.612}, {"member": "Ir", "r²SCAN+rVV10": -7.889, "PBEsol": -8.572, "RPBE": -7.12}, {"member": "Pt", "r²SCAN+rVV10": -6.976, "PBEsol": -7.195, "RPBE": -5.972}, {"member": "Au", "r²SCAN+rVV10": -4.272, "PBEsol": -4.195, "RPBE": -3.249}], "agreement": {"margin": 0.02, "all methods": {"on_each_member's_sign": {"agree": 13, "disagree": 0}, "on_each_pair's_order": {"agree": 76, "disagree": 2}}, "PBEsol against r²SCAN+rVV10": {"on_each_member's_sign": {"agree": 13, "disagree": 0}, "on_each_pair's_order": {"agree": 76, "disagree": 2}, "mean_difference": -0.445, "mean_absolute_difference_as_percent_of_the_mean_size": 8.7, "mean_absolute_difference_in_changes_between_members_as_percent_of_their_mean_size": 24.6}, "RPBE against r²SCAN+rVV10": {"on_each_member's_sign": {"agree": 13, "disagree": 0}, "on_each_pair's_order": {"agree": 76, "disagree": 1, "too_close_to_tell": 1}, "mean_difference": 0.625, "mean_absolute_difference_as_percent_of_the_mean_size": 11.4, "mean_absolute_difference_in_changes_between_members_as_percent_of_their_mean_size": 17.3}}}]}